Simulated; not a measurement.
{"formula": "MnGa2Se4", "space_group": "P-42m", "property": "Bader charges", "method": {"name": "r²SCAN+rVV10, with Bader's analysis of the density", "program": "our DFT code", "known_error": "In our tests on over 100 crystals, our DFT code's and VASP's mean charges of an element differed by 0.01 e in the median, and by about 0.3 e at most, in perchlorates, where our DFT code's match a calculation with all the electrons."}, "notes": ["A Bader charge is not an oxidation state: in a salt it's usually smaller, and in an alloy it also counts how the atoms share the space.", "Our own script averages the atoms' charges, and gives any maximum of the density on a bond between two like atoms of a non-metal or metalloid to those atoms.", "The remaining notes are on the crystal's structure and ground state.", "Without a U, the gap in r²SCAN+rVV10 of a compound with moments on an open d shell can be several times too narrow.", "r²SCAN+rVV10 can choose the wrong magnetic order, or give one to a crystal that really has none."], "caution": "The crystal's structure or ground state is in some doubt; see the notes after the results.", "values": {"mean_charges_e": {"Mn": 1.11, "Ga": 1.08, "Se": -0.82}, "mean_basin_volumes_Å3": {"Mn": 15.2, "Ga": 14.6, "Se": 31.9}}, "structure": {"cell": {"a": 5.443, "c": 5.796}, "sites": [["Mn", "1a", 0, 0, 0], ["Ga", "2f", 0.5, 0, 0.5], ["Se", "4n", 0.2687, 0.2687, 0.2469]], "relaxed_in": "r²SCAN+rVV10", "starting_structure": "a calculated one from the Alexandria database"}, "ground_state": {"method": "r²SCAN+rVV10", "program": "our DFT code", "energy_above_hull_meV_per_atom": 11, "magnetic_order": "antiferromagnetic"}, "notes_on_the_results": {"notes": ["The remaining notes are on the crystal's structure and ground state.", "The crystal lies 11 meV per atom above another structure of this formula, a measured one (COD 7222755) in space group I-4."]}, "run_times": {"this_property": ["Our DFT code, r²SCAN+rVV10 single point with Bader charges (14 atoms, 128 k-points, spin-polarised): 24 s on 16 vCPUs (AMD EPYC)."]}}